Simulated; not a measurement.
{"material": "amorphous SiO₂/largely crystalline HfO₂ with an oxide layer of Li", "family": "dipole layers between amorphous silica and largely crystalline hafnia", "design": {"dopant": "Li", "codopant": null, "share": 50}, "added_cations_1e14_per_cm2": {"Li": 7.26}, "method": "Learned potentials made this structure. NEP89 quenched the two films, and PET-MAD relaxed them, and then, with every mass set to 25 u, melted the middle of the stack at 5000 K, held it at 3200 K for 4.5 ps, cooled it to 1400 K in 9 ps and then to 100 K, and relaxed it. r²SCAN at 500 eV (PAW, Γ point, dipole correction) then relaxed it for up to 12 steps, towards 0.12 eV/Å. Atoms tagged 0 stayed where the potentials put them, and those tagged 2 moved as one body. The undoped stacks' and crystalline oxides' values were calculated beforehand in the DFT code, with the same PAW files. A threshold shift is the vacuum step of a blank, which is the same stack with a layer of HfO₂, less this stack's.", "check_against_measurements": "This method missed its check: for six elements, differences between mean shifts were 0.32 V off, where 0.25 was allowed and predicting no change gives 0.44. That supports a large change's direction, and not its size. The other quantities are unchecked. No measured shift was compared for Li.", "limits": "There is no silicon channel, gate metal or fixed charge, and the layer was put at the interface by hand. The potentials have no explicit long-range electrostatics. PET-MAD's energies favour large dipoles more than r²SCAN's do, so it probably exaggerates differences between layers. The slab's free faces can set its gap. The melt's height is fixed by an assumed volume for each oxide, which the added thickness mostly repeats.", "note": "This is one small glass. Its step scatters from glass to glass by 0.6 to 1.2 V, depending on the layer, so only the mean of many is a prediction. A state's shares are as the DFT code divides it among the atoms, and another division would give other shares.", "zero_of_the_shifts": "The blank only adds HfO₂ to HfO₂, which should shift nothing, yet its vacuum step lies 0.26 ± 0.05 V from that of the stack with no layer, for an unknown cause. So the zero of these shifts is unsure by about that much, and those from the blank were mostly more negative than the measured ones.", "threshold_shift_of_all_cells_V": {"mean": -0.852, "standard_error": 0.079, "cells": 126, "mean_from_the_stack_with_no_layer": -0.586}, "r2SCAN": {"vacuum_step_hafnia_less_silica_eV": -1.155, "slab_gap_eV": 3.701, "highest_filled_state_shares": {"O": 0.93, "Si": 0.05, "Hf": 0.0, "Li": 0.02}, "lowest_empty_state_shares": {"O": 0.39, "Si": 0.0, "Hf": 0.61, "Li": 0.0}, "threshold_shift_V": -0.389, "largest_force_left_eV_per_angstrom": 0.115, "dopants": {"Li": {"effective_coordination_number": 2.92, "oxygen_bond_angstrom": 1.977, "share_of_its_oxygens_on_Si": 0.7, "share_of_its_oxygens_on_Hf": 0.57}}, "Si_O_Si_bridges": 39, "oxygens_on_one_Si": 18, "O_O_bonds": 0}, "structure_from_the_learned_potentials": {"cell_angstrom": [10.5, 10.5, 28.0], "elements": "O Si Si Si O O O Si O O O O O O O Si O O Si Si O O Si O O Si O O Si O Si O Si O Si O O O Si O O O O O Si Si O O O Si O O O O Si O O Si O O O O O Si O Si O Si Si Si O O O O O Hf O Hf O O Hf Hf Hf Hf Hf O O O Hf O O O O Hf O Hf O O O O O O O O O O O O O Hf O Hf Hf O Hf Hf O O O O Hf Hf O O O Hf O O Hf O Hf Hf Hf O O O Hf O O O O Hf O O Li O Li Li Li O Li O Li Li O Li", "tags": "111010100110101011000100100011101000011111101111011010101000010100111010111121111111212121222221221212221222122122211111211122211122221122122121111111111111", "positions_angstrom": [[8.436, 4.972, 17.846], [7.721, 9.0, 10.469], [0.662, 7.787, 12.54], [6.634, 8.382, 7.704], [8.441, 8.758, 14.661], [3.826, 2.789, 9.019], [8.812, 10.248, 10.53], [9.465, 2.589, 8.472], [0.504, 2.255, 8.008], [6.834, 4.405, 14.406], [0.267, 7.627, 10.957], [0.215, 10.23, 7.966], [7.036, 9.062, 11.937], [9.564, 5.928, 6.285], [4.653, 8.187, 11.93], [0.152, 10.073, 6.33], [0.295, 5.41, 15.77], [6.647, 5.333, 11.867], [8.408, 1.641, 6.035], [4.251, 2.934, 7.48], [5.741, 6.997, 7.706], [2.958, 10.214, 12.478], [5.97, 5.375, 7.627], [7.142, 5.053, 6.563], [4.626, 4.244, 10.955], [5.689, 0.572, 6.297], [8.088, 7.968, 7.161], [10.138, 7.206, 8.595], [3.443, 1.244, 12.566], [0.113, 6.498, 13.345], [6.226, 4.298, 10.631], [8.391, 1.663, 7.67], [3.329, 3.432, 10.417], [6.766, 9.087, 9.147], [2.854, 0.858, 6.343], [1.548, 0.157, 5.671], [4.211, 0.313, 5.627], [0.898, 0.649, 10.164], [9.666, 6.738, 10.142], [5.092, 1.195, 12.565], [7.098, 3.027, 10.906], [7.187, 7.99, 16.788], [2.147, 4.469, 10.517], [4.683, 4.481, 7.18], [8.52, 7.738, 15.886], [5.892, 8.397, 12.93], [6.175, 7.007, 13.704], [9.496, 2.312, 10.065], [3.076, 2.492, 6.418], [5.91, 0.632, 13.888], [9.587, 5.245, 10.588], [6.43, 4.784, 9.063], [8.271, 7.506, 10.349], [9.149, 4.119, 8.076], [6.052, 5.398, 13.407], [2.651, 0.53, 7.953], [2.785, 8.838, 10.139], [9.586, 7.378, 7.062], [9.504, 0.503, 5.637], [8.792, 3.213, 5.637], [6.974, 1.133, 5.447], [2.992, 2.101, 11.286], [6.045, 9.573, 6.792], [3.167, 8.802, 11.645], [5.433, 1.809, 7.334], [8.686, 4.574, 6.582], [2.85, 2.053, 13.849], [9.933, 0.922, 10.861], [0.279, 5.134, 14.173], [1.196, 0.878, 8.587], [10.059, 1.252, 12.417], [10.424, 8.464, 6.164], [8.534, 2.586, 18.954], [7.453, 0.872, 13.492], [1.485, 2.693, 18.815], [8.41, 4.368, 15.641], [10.226, 1.263, 20.738], [3.205, 4.072, 18.238], [5.017, 5.159, 18.195], [9.738, 2.988, 16.694], [5.089, 1.556, 17.053], [10.225, 3.854, 18.423], [10.232, 9.024, 18.454], [6.916, 9.042, 18.415], [6.726, 5.042, 22.127], [9.461, 0.632, 15.659], [4.978, 8.994, 22.491], [3.824, 0.207, 17.61], [4.978, 7.626, 21.021], [1.311, 10.17, 18.146], [3.222, 3.791, 20.541], [6.726, 6.509, 20.732], [10.23, 3.791, 20.544], [10.226, 5.04, 22.13], [3.224, 1.262, 20.735], [8.441, 1.387, 17.191], [4.974, 3.744, 22.491], [1.479, 8.99, 22.493], [8.402, 6.254, 15.347], [10.225, 6.51, 20.736], [5.031, 8.21, 18.788], [1.478, 3.743, 22.503], [1.476, 0.933, 22.553], [8.476, 0.937, 22.552], [2.922, 5.188, 16.375], [8.473, 6.188, 22.55], [6.733, 3.789, 20.543], [4.977, 0.935, 22.545], [10.028, 7.891, 16.714], [4.977, 2.376, 21.02], [6.734, 9.039, 20.538], [9.207, 10.388, 13.897], [1.476, 7.625, 21.018], [1.475, 6.187, 22.55], [8.477, 7.627, 21.019], [1.431, 6.578, 16.983], [8.492, 7.882, 19.015], [1.672, 4.39, 13.788], [5.021, 2.662, 18.837], [1.382, 7.708, 18.864], [10.226, 10.287, 22.124], [3.061, 9.071, 18.361], [6.953, 2.96, 16.828], [4.477, 4.939, 13.629], [3.228, 6.511, 20.736], [6.729, 10.29, 22.123], [10.228, 9.039, 20.537], [6.629, 0.306, 17.369], [6.703, 4.136, 18.494], [8.776, 10.369, 18.431], [1.476, 2.378, 21.027], [8.478, 2.38, 21.025], [3.226, 10.286, 22.122], [8.482, 3.745, 22.502], [2.997, 7.812, 16.83], [9.578, 4.072, 13.925], [3.225, 5.039, 22.127], [6.73, 1.261, 20.733], [1.356, 5.158, 18.393], [4.978, 6.187, 22.553], [8.48, 8.993, 22.494], [3.3, 3.851, 14.806], [3.226, 9.038, 20.536], [3.43, 2.792, 16.658], [8.546, 4.14, 11.796], [5.339, 1.497, 15.095], [1.216, 8.459, 9.436], [0.447, 4.181, 10.212], [2.049, 1.264, 17.656], [0.119, 9.165, 13.099], [0.88, 2.507, 13.278], [2.285, 7.664, 12.516], [6.811, 1.499, 11.674], [4.776, 6.877, 17.259], [5.597, 9.543, 14.044], [3.057, 5.69, 11.88]]}, "structure_after_r2SCAN": {"cell_angstrom": [10.5, 10.5, 28.0], "elements": "O Si Si Si O O O Si O O O O O O O Si O O Si Si O O Si O O Si O O Si O Si O Si O Si O O O Si O O O O O Si Si O O O Si O O O O Si O O Si O O O O O Si O Si O Si Si Si O O O O O Hf O Hf O O Hf Hf Hf Hf Hf O O O Hf O O O O Hf O Hf O O O O O O O O O O O O O Hf O Hf Hf O Hf Hf O O O O Hf Hf O O O Hf O O Hf O Hf Hf Hf O O O Hf O O O O Hf O O Li O Li Li Li O Li O Li Li O Li", "tags": "111010100110101011000100100011101000011111101111011010101000010100111010111121111111212121222221221212221222122122211111211122211122221122122121111111111111", "positions_angstrom": [[8.593, 5.16, 17.759], [7.733, 9.064, 10.464], [0.713, 7.924, 12.492], [6.634, 8.382, 7.704], [8.529, 8.873, 14.531], [3.826, 2.789, 9.019], [8.824, 10.319, 10.529], [9.465, 2.589, 8.472], [0.504, 2.255, 8.008], [6.935, 4.562, 14.324], [0.32, 7.729, 10.914], [0.215, 10.23, 7.966], [7.051, 9.171, 11.923], [9.564, 5.928, 6.285], [4.695, 8.297, 11.945], [0.152, 10.073, 6.33], [0.438, 5.576, 15.698], [6.631, 5.515, 11.807], [8.408, 1.641, 6.035], [4.251, 2.934, 7.48], [5.741, 6.997, 7.706], [3.006, 10.312, 12.452], [5.97, 5.375, 7.627], [7.142, 5.053, 6.563], [4.659, 4.253, 10.956], [5.689, 0.572, 6.297], [8.088, 7.968, 7.161], [10.138, 7.206, 8.595], [3.474, 1.343, 12.548], [0.149, 6.645, 13.296], [6.255, 4.381, 10.649], [8.391, 1.663, 7.67], [3.346, 3.496, 10.391], [6.766, 9.087, 9.147], [2.854, 0.858, 6.343], [1.548, 0.157, 5.671], [4.211, 0.313, 5.627], [0.913, 0.667, 10.162], [9.7, 6.811, 10.16], [5.127, 1.302, 12.504], [7.183, 3.166, 10.996], [7.343, 8.194, 16.693], [2.188, 4.568, 10.448], [4.683, 4.481, 7.18], [8.657, 7.889, 15.782], [5.928, 8.532, 12.94], [6.229, 7.151, 13.723], [9.499, 2.348, 10.059], [3.076, 2.492, 6.418], [5.97, 0.774, 13.827], [9.645, 5.322, 10.627], [6.43, 4.784, 9.063], [8.315, 7.581, 10.388], [9.149, 4.119, 8.076], [6.109, 5.559, 13.365], [2.651, 0.53, 7.953], [2.845, 8.915, 10.117], [9.586, 7.378, 7.062], [9.504, 0.503, 5.637], [8.792, 3.213, 5.637], [6.974, 1.133, 5.447], [2.951, 2.206, 11.298], [6.045, 9.573, 6.792], [3.219, 8.901, 11.626], [5.433, 1.809, 7.334], [8.686, 4.574, 6.582], [2.91, 2.153, 13.845], [9.961, 0.979, 10.854], [0.386, 5.283, 14.106], [1.196, 0.878, 8.587], [10.122, 1.373, 12.39], [10.424, 8.464, 6.164], [8.712, 2.793, 18.856], [7.514, 0.982, 13.419], [1.659, 2.898, 18.705], [8.515, 4.506, 15.556], [10.409, 1.488, 20.63], [3.354, 4.278, 18.145], [5.181, 5.357, 18.063], [9.894, 3.159, 16.601], [5.251, 1.755, 16.976], [10.394, 4.062, 18.308], [10.402, 9.214, 18.331], [7.086, 9.236, 18.312], [6.909, 5.267, 22.019], [9.569, 0.768, 15.593], [5.16, 9.219, 22.383], [4.009, 0.409, 17.562], [5.16, 7.851, 20.913], [1.482, 10.348, 17.988], [3.405, 4.017, 20.433], [6.909, 6.735, 20.624], [10.412, 4.016, 20.436], [10.408, 5.266, 22.022], [3.407, 1.488, 20.628], [8.596, 1.571, 17.13], [5.156, 3.97, 22.384], [1.662, 9.216, 22.385], [8.524, 6.39, 15.286], [10.408, 6.736, 20.629], [5.204, 8.393, 18.693], [1.661, 3.969, 22.396], [1.658, 1.158, 22.446], [8.659, 1.162, 22.444], [3.051, 5.358, 16.272], [8.655, 6.414, 22.442], [6.916, 4.014, 20.436], [5.16, 1.16, 22.438], [10.165, 8.085, 16.58], [5.16, 2.601, 20.912], [6.916, 9.264, 20.43], [9.276, 10.533, 13.844], [1.658, 7.85, 20.91], [1.658, 6.412, 22.443], [8.66, 7.853, 20.911], [1.601, 6.776, 16.867], [8.67, 8.079, 18.905], [1.78, 4.555, 13.69], [5.208, 2.872, 18.747], [1.552, 7.909, 18.751], [10.409, 10.513, 22.016], [3.234, 9.257, 18.247], [7.108, 3.145, 16.732], [4.551, 5.077, 13.591], [3.411, 6.736, 20.628], [6.911, 10.516, 22.015], [10.411, 9.265, 20.429], [6.792, 0.51, 17.303], [6.859, 4.338, 18.398], [8.951, 10.564, 18.363], [1.658, 2.603, 20.919], [8.661, 2.605, 20.917], [3.408, 10.512, 22.015], [8.664, 3.97, 22.394], [3.173, 7.994, 16.719], [9.699, 4.203, 13.865], [3.408, 5.265, 22.02], [6.913, 1.487, 20.625], [1.517, 5.374, 18.296], [5.161, 6.413, 22.446], [8.662, 9.219, 22.386], [3.382, 3.987, 14.74], [3.408, 9.264, 20.428], [3.573, 2.976, 16.592], [8.592, 4.28, 11.86], [5.445, 1.69, 15.015], [1.306, 8.455, 9.384], [0.478, 4.271, 10.108], [2.226, 1.459, 17.533], [0.198, 9.317, 13.029], [0.953, 2.665, 13.183], [2.332, 7.768, 12.495], [6.861, 1.572, 11.611], [4.962, 7.083, 17.121], [5.644, 9.694, 14.042], [2.998, 5.769, 11.844]]}, "run_times": ["melt and quench of 2 cells with the learned potential PET-MAD, 64 runs (156 atoms): 1,979 to 5,468 s each on 4 vCPUs (AMD EPYC, Intel Xeon).", "r²SCAN relaxation, 126 runs (156 atoms): 79 to 797 s each on 16 vCPUs (AMD EPYC, Intel Xeon).", "HSE06 single point, 4 runs (156 atoms): 360 to 636 s each on 16 vCPUs (AMD EPYC, Intel Xeon)."]}